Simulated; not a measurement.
{"formula": "GaGeMoO6", "space_group": "P4_2nm", "property": "electric field gradients and quadrupole couplings", "method": {"name": "r²SCAN+U (U = 2.7 eV on Mo)", "program": "dft", "known_error": "In our tests on 74 crystals, none a known magnet or with a U, 83 quadrupole couplings lay typically 10% from the measured ones, but small ones can be far off, and in four salts with nearly degenerate d orbitals Fe's Mössbauer splittings were mostly 1.6 to 3 times too large."}, "notes": ["The gradients are for atoms at rest. Vzz is the tensor's principal value of largest size. A coupling is the size of eQVzz/h, for the isotope's tabulated quadrupole moment Q (Stone, IAEA, INDC(NDS)-0833, 2021). A site's number counts its element's sites in the structure's order.", "The gradients are those of the magnetic state, whose order, uneven filling of the orbitals or slight distortion can give a site a gradient or an asymmetry that the structure's symmetry forbids. Where it makes a site's atoms differ, the largest is given. An NQR line leaves out the hyperfine field of that order, which would split it.", "The remaining notes are on the crystal's structure and ground state.", "The gap in r²SCAN+U may be too narrow, but a U on Mo or W can also open a gap in a crystal that is really a metal.", "r²SCAN+U can choose the wrong magnetic order, or give one to a crystal that really has none.", "A U can give moments to a compound with one d electron that really has none, as it does the metal SrVO₃, and VO₂, whose ions really pair."], "caution": "Some of these results are doubtful; see the notes after them.", "structure": {"cell": {"a": 4.493, "c": 9.019}, "sites": [["Ga", "2a", 0, 0, 0], ["Ge", "2a", 0, 0, 0.3344], ["Mo", "2a", 0, 0, 0.6669], ["O", "4c", 0.1924, 0.1924, 0.4959], ["O", "4c", 0.1955, 0.1955, 0.1739], ["O", "4c", 0.203, 0.203, 0.8348]], "relaxed_in": "r²SCAN+U (U = 2.7 eV on Mo)", "starting_structure": "a calculated one from the Alexandria database"}, "values": {"sites": {"Ga": {"Vzz_1e21_V_per_m2": 2.62, "asymmetry": 0.54, "Vzz_axis": "at right angles to c", "isotope": "69Ga", "quadrupole_coupling_size_MHz": 10.8, "highest_NQR_line_MHz": 5.68}, "Ge": {"Vzz_1e21_V_per_m2": 2.71, "asymmetry": 0.41, "isotope": "73Ge", "quadrupole_coupling_size_MHz": 12.9, "highest_NQR_line_MHz": 2.11}, "Mo": {"Vzz_1e21_V_per_m2": 10.3, "asymmetry": 0.79, "isotope": "95Mo", "quadrupole_coupling_size_MHz": 5.46, "highest_NQR_line_MHz": 1.49}, "O1": {"Vzz_1e21_V_per_m2": -5.86, "asymmetry": 0.66, "isotope": "17O", "quadrupole_coupling_size_MHz": 3.63, "highest_NQR_line_MHz": 1.02}, "O2": {"Vzz_1e21_V_per_m2": -6.53, "asymmetry": 0.58, "isotope": "17O", "quadrupole_coupling_size_MHz": 4.04, "highest_NQR_line_MHz": 1.15}, "O3": {"Vzz_1e21_V_per_m2": -6.86, "asymmetry": 0.98, "isotope": "17O", "quadrupole_coupling_size_MHz": 4.25, "highest_NQR_line_MHz": 1.13}}}, "ground_state": {"method": "r²SCAN+U", "program": "dft", "energy_above_hull_meV_per_atom": 6, "magnetic_order": "antiferromagnetic"}, "notes_on_the_results": {"notes": ["By Löwdin's projections, Ga's p orbital along the axis of Vzz holds 0.41 electrons, and the two across it 0.44 each on average. These counts move charge from anions to cations, so they compare only between sites with like neighbours, and to about 0.03 electron. In our tests an imbalance of under 0.2 electron followed the gradient poorly.", "Where the asymmetry is near 1, Vzz's sign and axis say little.", "The remaining notes are on the crystal's structure and ground state.", "The electrons with a U may settle in several states, and this is the lowest that a search found in this cell."]}, "run_times": {"this_property": ["r²SCAN+U single point with electric field gradients (18 atoms, 196 k-points, spin-polarised): 31 s on 16 vCPUs (AMD EPYC).", "r²SCAN+U single point (18 atoms, 196 k-points, spin-polarised): 36 s on 16 vCPUs (AMD EPYC).", "Together these used 18 vCPU-minutes."]}}